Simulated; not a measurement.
{"formula": "La3Y13O24", "space_group": "C2", "property": "Seebeck coefficient against doping and temperature", "of": {"carriers": "holes"}, "method": {"name": "Boltzmann equation at a constant relaxation time, on HSE06's bands with spin–orbit coupling, as our own script fitted them to its levels and r²SCAN's", "program": "The DFT code and BoltzTraP2 26.3.1", "known_error": "In our only tests with gaps over 1 eV in r²SCAN, on three oxides and TiCoSb, whose gaps reach 2.2 eV, it fell short of all 14 measured coefficients, typically by a third."}, "notes": ["BoltzTraP2 interpolated the bands from 174 k-points that symmetry leaves distinct, and misses further points near the edges by about 1 meV.", "Each mass is that of one parabolic band with as many holes and the same conductivity or Seebeck coefficient.", "The values without an axis are for grains of all orientations side by side. In so low a symmetry the axes are the conductivity's principal ones, which are found anew at each doping and temperature.", "While one sign of carrier conducts, the coefficient depends on how the relaxation time changes with energy, and not on its length. The second set of values has scattering in proportion to the density of states, which in doped crystals missed measurements by more, nearly always falling short, and sometimes had the wrong sign.", "The highest power factor is sought among the dopings of 10¹⁷ to 10²¹ per cm³ that give the coefficient the carriers' own sign, and leave the Fermi level within 0.5 eV of the gap.", "Doping only moves the Fermi level in the static crystal's bands, which is crude at 10²¹ per cm³. Phonon drag and polarons are left out, and whether the crystal can be so doped or so heated isn't calculated.", "The remaining notes are on the crystal's structure and ground state.", "The gap in r²SCAN is typically 20 to 30% too narrow, by our tests."], "values": {"net_doping_per_cm3": [1e+18, 1e+19, 1e+20, 1e+21], "seebeck_coefficient_microvolt_per_K": {"300 K": [667, 469, 271, 74], "600 K": [722, 524, 326, 129], "900 K": [768, 569, 371, 177]}, "seebeck_coefficient_with_scattering_by_density_of_states_microvolt_per_K": {"300 K": [629, 431, 236, 57], "600 K": [694, 495, 297, 99], "900 K": [733, 534, 336, 137]}, "seebeck_coefficient_by_axis_microvolt_per_K": {"best conducting": {"300 K": [658, 459, 262, 80], "600 K": [723, 525, 326, 124], "900 K": [761, 563, 364, 167]}, "second": {"300 K": [676, 478, 280, 67], "600 K": [711, 513, 314, 116], "900 K": [754, 556, 357, 162]}, "third": {"300 K": [670, 472, 273, 77], "600 K": [744, 546, 348, 163], "900 K": [802, 604, 407, 217]}}, "conductivity_over_relaxation_time_1e18_per_ohm_m_s": {"300 K": [0.007, 0.07, 0.69, 5.3], "600 K": [0.0046, 0.046, 0.45, 3.6], "900 K": [0.0031, 0.031, 0.3, 2.6]}, "conductivity_over_relaxation_time_by_axis_1e18_per_ohm_m_s": {"best conducting": {"300 K": [0.0091, 0.091, 0.88, 6.8], "600 K": [0.0056, 0.056, 0.55, 4.5], "900 K": [0.0037, 0.037, 0.37, 3.1]}, "second": {"300 K": [0.0082, 0.082, 0.81, 6.2], "600 K": [0.0055, 0.055, 0.53, 4.1], "900 K": [0.0035, 0.035, 0.34, 2.8]}, "third": {"300 K": [0.0038, 0.038, 0.37, 2.8], "600 K": [0.0027, 0.027, 0.26, 2.2], "900 K": [0.0021, 0.021, 0.2, 1.8]}}, "fermi_level_below_the_valence_band_top_eV": {"300 K": [-0.14, -0.09, -0.02, 0.06], "600 K": [-0.34, -0.23, -0.1, 0.03], "900 K": [-0.57, -0.39, -0.21, -0.02]}, "conductivity_mass_in_electron_masses": {"300 K": [4.0, 4.0, 4.1, 5.3], "600 K": [6.1, 6.1, 6.3, 7.9], "900 K": [9.1, 9.1, 9.3, 11]}, "seebeck_mass_in_electron_masses": {"300 K": [3.8, 3.8, 3.7, 2.6], "600 K": [2.9, 2.9, 2.9, 2.5], "900 K": [2.8, 2.8, 2.8, 2.6]}, "highest_power_factor_over_relaxation_time_1e10_W_per_m_K2_s": {"300 K": 6.2, "600 K": 7.2, "900 K": 8.1}, "doping_at_that_power_factor_per_cm3": {"300 K": 3e+20, "600 K": 5e+20, "900 K": 8e+20}, "seebeck_coefficient_at_that_power_factor_microvolt_per_K": {"300 K": 183, "600 K": 194, "900 K": 193}, "gap_of_these_bands_eV": 5.19}, "structure": {"cell": {"a": 15.157, "b": 10.759, "c": 10.746, "beta": 134.78}, "sites": [["La", "2a", 0, 0, 0], ["La", "4c", 0.2199, 0.5264, 0.9707], ["Y", "2a", 0, 0.4899, 0], ["Y", "2b", 0, 0.0599, 0.5], ["Y", "2b", 0, 0.5624, 0.5], ["Y", "4c", 0.0048, 0.7742, 0.2538], ["Y", "4c", 0.0065, 0.2806, 0.2618], ["Y", "4c", 0.2191, 0.0282, 0.4716], ["Y", "4c", 0.2476, 0.7792, 0.7123], ["Y", "4c", 0.2492, 0.2751, 0.7792], ["O", "4c", 0.0971, 0.406, 0.7005], ["O", "4c", 0.0968, 0.6467, 0.9926], ["O", "4c", 0.098, 0.9076, 0.4873], ["O", "4c", 0.1056, 0.153, 0.2232], ["O", "4c", 0.1229, 0.1422, 0.771], ["O", "4c", 0.1275, 0.9043, 0.9759], ["O", "4c", 0.1298, 0.636, 0.478], ["O", "4c", 0.131, 0.4204, 0.2822], ["O", "4c", 0.1329, 0.3649, 0.0162], ["O", "4c", 0.134, 0.6855, 0.7497], ["O", "4c", 0.1421, 0.1761, 0.5242], ["O", "4c", 0.1487, 0.8749, 0.2736]], "relaxed_in": "r²SCAN", "starting_structure": "a guess, made by putting other elements into another crystal's structure, and relaxing or resizing it with learned potentials"}, "ground_state": {"method": "r²SCAN", "program": "dft", "energy_above_hull_meV_per_atom": 17, "magnetic_order": "none"}, "notes_on_the_results": {"notes": ["The bands are r²SCAN's, corrected by a fit to HSE06's own levels at 36 k-points. Near the edges the fit misses a point that is left out of it by about 4 meV, on average.", "The bands have a gap of 5.19 eV, against a gap of 4.17 eV in r²SCAN with spin–orbit coupling. HSE06 places f bands only roughly, so these results would be unreliable if the narrow f bands of La lay near a band edge, which this calculation doesn't tell.", "Within 0.3 eV of their top, the valence bands have maxima at the zone-boundary point k = (0, 1, 0) (one valley), at a point near k = (0.42, 0, −0.6) (one valley, in one spin–orbit branch, 0.15 eV lower), at a point near k = (0, 0.75, 0) (one valley, in one spin–orbit branch, 0.17 eV lower), at the zone-boundary point k = (0, 1, 0) (one valley, in one spin–orbit branch, 0.19 eV lower) and further off at other points. Here k is in the reciprocal axes of the conventional cell. Valleys with a barrier of under 15 meV between them count as one. Where the coupling parts the spins, a valley that is named for a point may lie beside it."]}, "run_times": {"this_property": ["r²SCAN+SOC single point with band energies, 8 runs (40 atoms, 24 k-points): from 66 s (bands at 6 k-points) to 5.9 min (bands at 48 k-points) on 16 vCPUs (Intel Xeon), summing to 24 min.", "Gaussian-process model of a hybrid's correction to the bands, 3 runs: 2 to 3 s each on 4 vCPUs (AMD EPYC), summing to 8 s.", "HSE06+SOC single point with band energies, 5 runs (40 atoms, 2×2×2 k-mesh, bands at 6 k-points, light settings): 2.7 to 10 min each on 32 vCPUs, summing to 39 min.", "BoltzTraP2, band interpolation and Boltzmann transport (40 atoms, 68 bands, 174 irreducible k-points): 13 s on 4 vCPUs (AMD EPYC).", "BoltzTraP2, band interpolation and search for valleys (40 atoms, 68 bands, 174 irreducible k-points): 3 s on 4 vCPUs (AMD EPYC).", "Together these used 27 vCPU-hours."]}}